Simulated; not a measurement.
{"material": "amorphous SiO₂/largely crystalline HfO₂ with an oxide layer of 50% Tb and 50% W", "family": "dipole layers between amorphous silica and largely crystalline hafnia", "design": {"dopant": "W", "codopant": "Tb", "share": 50}, "added_cations_1e14_per_cm2": {"Tb": 3.63, "W": 3.63}, "method": "Learned potentials made this structure. NEP89 quenched the two films, and PET-MAD relaxed them, and then, with every mass set to 25 u, melted the middle of the stack at 5000 K, held it at 3200 K for 4.5 ps, cooled it to 1400 K in 9 ps and then to 100 K, and relaxed it. r²SCAN in our DFT code at 500 eV (PAW, Γ point, dipole correction) then relaxed it for up to 12 steps, towards 0.12 eV/Å. Atoms tagged 0 stayed where the potentials put them, and those tagged 2 moved as one body. The undoped stacks' and crystalline oxides' values were calculated beforehand in our DFT code, with the same PAW files. A threshold shift is the vacuum step of a blank, which is the same stack with a layer of HfO₂, less this stack's. The learned potential is poor for open 4f shells, so it melted Y in place of Tb, and only the DFT relaxation tells the two apart. There Tb is trivalent, with its 4f electrons held in the core, so their levels are left out of the gap.", "check_against_measurements": "This method missed its check: for six elements, differences between mean shifts were 0.32 V off, where 0.25 was allowed and predicting no change gives 0.44. That supports a large change's direction, and not its size. The other quantities are unchecked. No measured shift was compared for Tb. No measured shift was compared for W.", "limits": "There is no silicon channel, gate metal or fixed charge, and the layer was put at the interface by hand. The potentials have no explicit long-range electrostatics. PET-MAD's energies favour large dipoles more than r²SCAN's do, so it probably exaggerates differences between layers. The slab's free faces can set its gap. The melt's height is fixed by an assumed volume for each oxide, which the added thickness mostly repeats.", "note": "This is one small glass. Its step scatters from glass to glass by 0.6 to 1.2 V, depending on the layer, so only the mean of many is a prediction. A state's shares are as our DFT code divides it among the atoms, and another division would give other shares.", "caution": "Some of these results are doubtful; see the notes after them.", "zero_of_the_shifts": "The blank only adds HfO₂ to HfO₂, which should shift nothing, yet its vacuum step lies 0.26 ± 0.05 V from that of the stack with no layer, for an unknown cause. So the zero of these shifts is unsure by about that much, and those from the blank were mostly more negative than the measured ones. This layer's mean shift is negative from the blank and positive from the stack with no layer, so the calculation doesn't show which way it moves a threshold.", "threshold_shift_of_all_cells_V": {"mean": -0.208, "standard_error": 0.063, "cells": 125, "mean_from_the_stack_with_no_layer": 0.048}, "r2SCAN": {"vacuum_step_hafnia_less_silica_eV": -1.139, "slab_gap_eV": 3.665, "highest_filled_state_shares": {"O": 0.97, "Si": 0.0, "Hf": 0.01, "Tb": 0.01, "W": 0.01}, "lowest_empty_state_shares": {"O": 0.42, "Si": 0.01, "Hf": 0.01, "Tb": 0.03, "W": 0.53}, "threshold_shift_V": -0.686, "largest_force_left_eV_per_angstrom": 0.093, "dopants": {"Tb": {"effective_coordination_number": 5.6, "oxygen_bond_angstrom": 2.274, "share_of_its_oxygens_on_Si": 0.12, "share_of_its_oxygens_on_Hf": 0.54}, "W": {"effective_coordination_number": 4.27, "oxygen_bond_angstrom": 1.809, "share_of_its_oxygens_on_Si": 0.17, "share_of_its_oxygens_on_Hf": 0.33}}, "Si_O_Si_bridges": 44, "oxygens_on_one_Si": 7, "O_O_bonds": 0}, "structure_from_the_learned_potentials": {"cell_angstrom": [10.5, 10.5, 30.0], "elements": "O Si O O O O O O Si Si O O O Si O O O Si O O Si O O O Si Si O Si Si Si Si O O O O O O Si Si O Si O Si O O O O O Si Si O O O Si O O O Si O O Si O Si O O Si Si O O O O O Hf O O O Hf O O O O O O O O O Hf O Hf O O O O O O O Hf O O O O O Hf O Hf O O O Hf O Hf Hf Hf O O O Hf O Hf Hf O O O Hf Hf O Hf O Hf O O Hf O O O Hf O Hf Hf Hf O Hf O O Tb O O O O Tb O O W Tb O O W W O O O O O O Tb O O O O W", "tags": "11000011000111110101000110110001100010001001010111000100100101010110100021211122221122221212212211122111121222221212111121122122212211111212211111111111111111111111111111", "positions_angstrom": [[0.839, 2.706, 12.997], [0.751, 1.175, 9.382], [7.84, 9.416, 5.757], [8.157, 5.403, 7.546], [1.144, 0.239, 6.004], [3.814, 4.537, 5.744], [6.337, 8.548, 10.391], [6.721, 0.736, 9.804], [5.002, 1.686, 6.279], [2.759, 5.348, 6.707], [5.724, 2.92, 5.533], [4.517, 3.667, 12.7], [4.294, 10.133, 9.868], [3.124, 0.086, 10.908], [5.274, 10.406, 15.005], [1.549, 8.88, 14.496], [7.448, 3.324, 9.055], [9.198, 5.435, 11.356], [1.737, 1.59, 8.126], [3.314, 1.589, 11.449], [8.158, 5.497, 5.919], [0.932, 2.723, 5.806], [3.029, 6.828, 6.125], [9.307, 5.156, 9.789], [9.318, 7.931, 11.665], [9.995, 9.21, 8.809], [9.7, 8.516, 10.225], [10.164, 2.573, 11.9], [6.322, 9.556, 6.323], [4.019, 7.942, 6.741], [8.679, 4.283, 8.597], [5.613, 5.928, 9.973], [10.202, 6.576, 11.933], [1.177, 5.092, 6.606], [6.14, 9.698, 7.941], [0.122, 8.522, 5.761], [3.186, 9.515, 12.16], [4.744, 5.787, 8.603], [5.435, 4.437, 5.988], [9.903, 0.354, 8.859], [6.193, 7.047, 11.045], [5.652, 0.36, 5.663], [0.051, 3.935, 6.384], [5.408, 6.861, 12.393], [9.838, 3.474, 7.778], [5.316, 2.814, 10.364], [8.956, 8.503, 7.797], [1.636, 0.106, 10.269], [9.114, 0.142, 13.366], [6.257, 2.2, 9.207], [4.578, 7.365, 8.178], [5.369, 8.294, 5.909], [9.338, 4.465, 5.43], [6.164, 0.77, 13.994], [8.583, 6.984, 5.519], [2.973, 9.179, 6.65], [9.229, 1.288, 12.186], [1.333, 9.26, 6.607], [5.412, 1.902, 7.824], [0.267, 2.388, 10.377], [9.041, 8.372, 6.175], [5.548, 1.187, 12.56], [1.845, 1.586, 6.506], [9.361, 9.141, 12.677], [5.596, 4.886, 7.55], [4.695, 2.376, 11.809], [5.87, 9.863, 9.519], [3.397, 1.702, 6.096], [10.075, 0.53, 14.552], [3.217, 5.222, 8.29], [0.969, 8.95, 8.164], [6.674, 5.241, 5.289], [6.337, 7.716, 24.284], [3.861, 2.455, 21.152], [10.293, 5.978, 24.658], [8.358, 5.819, 17.194], [7.775, 9.388, 19.269], [9.231, 2.535, 21.05], [2.235, 9.474, 24.705], [5.04, 9.465, 24.654], [2.554, 4.218, 22.881], [10.334, 4.229, 22.695], [10.185, 4.048, 15.054], [1.083, 0.291, 18.396], [2.236, 5.968, 24.699], [7.81, 0.719, 22.894], [6.336, 0.717, 24.281], [7.482, 9.47, 24.711], [0.117, 4.18, 20.619], [10.34, 0.72, 22.698], [4.174, 7.867, 14.761], [10.286, 2.481, 24.649], [2.56, 0.719, 22.89], [1.485, 4.986, 18.103], [5.09, 7.71, 22.696], [7.812, 7.723, 22.9], [5.196, 9.146, 16.537], [3.783, 4.282, 19.056], [4.362, 2.573, 16.836], [5.083, 4.215, 22.688], [2.23, 2.473, 24.7], [6.126, 2.225, 20.102], [4.925, 0.736, 20.578], [6.813, 4.668, 19.822], [2.665, 6.072, 19.289], [10.342, 7.735, 22.705], [9.272, 9.065, 16.327], [7.806, 4.225, 22.888], [3.674, 5.968, 23.171], [7.477, 2.47, 24.7], [8.924, 5.973, 23.184], [1.086, 4.222, 24.278], [10.32, 4.859, 16.939], [5.089, 0.712, 22.693], [1.307, 5.858, 20.768], [5.039, 5.961, 24.65], [5.148, 7.876, 20.596], [9.147, 9.449, 21.027], [0.078, 7.829, 20.543], [8.122, 6.036, 19.215], [5.035, 2.468, 24.647], [6.777, 7.824, 16.35], [3.222, 9.389, 17.058], [1.092, 7.723, 24.288], [1.086, 0.722, 24.283], [4.166, 5.998, 20.999], [3.675, 9.469, 23.177], [7.482, 5.966, 24.709], [8.92, 2.474, 23.175], [8.884, 0.629, 19.063], [10.292, 9.481, 24.669], [3.67, 2.469, 23.17], [6.34, 9.69, 20.66], [2.524, 4.151, 14.798], [6.747, 7.457, 19.509], [10.49, 0.697, 20.348], [9.266, 3.984, 12.027], [6.332, 4.218, 24.276], [2.601, 9.47, 19.014], [8.928, 9.474, 23.189], [2.56, 7.721, 22.893], [5.052, 4.028, 20.546], [1.103, 2.513, 20.085], [9.212, 5.999, 20.99], [7.967, 2.631, 19.198], [1.432, 7.719, 18.999], [3.986, 7.691, 18.978], [6.308, 9.961, 17.954], [1.166, 9.592, 20.681], [2.456, 2.532, 18.27], [7.926, 6.747, 11.38], [7.141, 3.238, 17.237], [8.614, 7.427, 15.979], [4.275, 5.463, 13.72], [2.508, 6.748, 12.968], [8.454, 7.134, 14.292], [2.918, 8.331, 13.581], [1.22, 2.972, 14.86], [0.822, 2.899, 16.799], [7.557, 0.028, 13.779], [10.405, 6.665, 16.165], [3.653, 0.755, 19.08], [9.202, 7.852, 19.025], [9.483, 4.317, 18.913], [0.781, 10.205, 16.172], [5.468, 4.875, 15.518], [3.804, 9.408, 20.988], [2.014, 1.383, 15.253], [6.418, 2.239, 14.716], [5.798, 3.241, 16.104]]}, "structure_after_r2SCAN": {"cell_angstrom": [10.5, 10.5, 30.0], "elements": "O Si O O O O O O Si Si O O O Si O O O Si O O Si O O O Si Si O Si Si Si Si O O O O O O Si Si O Si O Si O O O O O Si Si O O O Si O O O Si O O Si O Si O O Si Si O O O O O Hf O O O Hf O O O O O O O O O Hf O Hf O O O O O O O Hf O O O O O Hf O Hf O O O Hf O Hf Hf Hf O O O Hf O Hf Hf O O O Hf Hf O Hf O Hf O O Hf O O O Hf O Hf Hf Hf O Hf O O Tb O O O O Tb O O W Tb O O W W O O O O O O Tb O O O O W", "tags": "11000011000111110101000110110001100010001001010111000100100101010110100021211122221122221212212211122111121222221212111121122122212211111212211111111111111111111111111111", "positions_angstrom": [[0.747, 2.798, 12.819], [0.723, 1.203, 9.366], [7.84, 9.416, 5.757], [8.157, 5.403, 7.546], [1.144, 0.239, 6.004], [3.814, 4.537, 5.744], [6.302, 8.601, 10.372], [6.697, 0.77, 9.804], [5.002, 1.686, 6.279], [2.759, 5.348, 6.707], [5.724, 2.92, 5.533], [4.461, 3.734, 12.625], [4.253, 10.199, 9.805], [3.098, 0.187, 10.85], [5.154, 10.429, 14.817], [1.416, 9.03, 14.327], [7.448, 3.324, 9.055], [9.118, 5.495, 11.313], [1.737, 1.59, 8.126], [3.233, 1.727, 11.289], [8.158, 5.497, 5.919], [0.932, 2.723, 5.806], [3.029, 6.828, 6.125], [9.309, 5.206, 9.753], [9.289, 7.983, 11.679], [9.995, 9.21, 8.809], [9.7, 8.501, 10.215], [10.041, 2.645, 11.766], [6.322, 9.556, 6.323], [4.019, 7.942, 6.741], [8.679, 4.283, 8.597], [5.616, 5.945, 9.962], [10.128, 6.601, 11.943], [1.177, 5.092, 6.606], [6.14, 9.698, 7.941], [0.122, 8.522, 5.761], [3.228, 9.684, 12.143], [4.744, 5.787, 8.603], [5.435, 4.437, 5.988], [9.903, 0.354, 8.859], [6.158, 7.101, 11.013], [5.652, 0.36, 5.663], [0.051, 3.935, 6.384], [5.325, 6.961, 12.336], [9.838, 3.474, 7.778], [5.291, 2.905, 10.294], [8.956, 8.503, 7.797], [1.586, 0.137, 10.27], [9.024, 0.258, 13.234], [6.246, 2.224, 9.198], [4.578, 7.365, 8.178], [5.369, 8.294, 5.909], [9.338, 4.465, 5.43], [6.066, 0.788, 13.824], [8.583, 6.984, 5.519], [2.973, 9.179, 6.65], [9.108, 1.357, 12.015], [1.333, 9.26, 6.607], [5.412, 1.902, 7.824], [0.194, 2.46, 10.268], [9.041, 8.372, 6.175], [5.43, 1.215, 12.404], [1.845, 1.586, 6.506], [9.393, 9.26, 12.604], [5.596, 4.886, 7.55], [4.622, 2.462, 11.71], [5.837, 9.909, 9.506], [3.397, 1.702, 6.096], [9.95, 0.781, 14.405], [3.217, 5.222, 8.29], [0.969, 8.95, 8.164], [6.674, 5.241, 5.289], [6.216, 7.936, 23.977], [3.75, 2.672, 20.836], [10.172, 6.197, 24.351], [8.245, 5.995, 16.912], [7.667, 9.578, 18.994], [9.13, 2.744, 20.751], [2.114, 9.694, 24.398], [4.919, 9.685, 24.347], [2.432, 4.438, 22.574], [10.213, 4.449, 22.387], [10.068, 4.203, 14.804], [0.966, 0.539, 18.195], [2.115, 6.188, 24.392], [7.688, 0.939, 22.586], [6.214, 0.937, 23.974], [7.36, 9.69, 24.404], [0.018, 4.396, 20.338], [10.219, 0.94, 22.39], [4.014, 7.912, 14.729], [10.164, 2.701, 24.341], [2.438, 0.938, 22.583], [1.393, 5.235, 17.751], [4.969, 7.93, 22.389], [7.691, 7.943, 22.593], [5.017, 9.25, 16.424], [3.679, 4.507, 18.748], [4.361, 2.735, 16.63], [4.962, 4.435, 22.381], [2.108, 2.693, 24.393], [6.012, 2.457, 19.801], [4.84, 0.955, 20.272], [6.694, 4.878, 19.509], [2.57, 6.298, 18.951], [10.221, 7.954, 22.398], [9.133, 9.277, 16.093], [7.685, 4.444, 22.581], [3.553, 6.188, 22.864], [7.356, 2.69, 24.392], [8.803, 6.193, 22.877], [0.965, 4.442, 23.971], [10.193, 5.057, 16.654], [4.968, 0.932, 22.386], [1.214, 6.057, 20.433], [4.918, 6.181, 24.343], [5.039, 8.099, 20.294], [9.023, 9.64, 20.723], [-0.04, 8.032, 20.245], [8.011, 6.231, 18.926], [4.913, 2.688, 24.34], [6.674, 8.008, 16.252], [2.999, 9.632, 16.8], [0.97, 7.943, 23.981], [0.965, 0.942, 23.975], [4.038, 6.236, 20.675], [3.554, 9.689, 22.869], [7.36, 6.186, 24.402], [8.798, 2.694, 22.867], [8.774, 0.812, 18.782], [10.17, 9.701, 24.362], [3.549, 2.689, 22.863], [6.235, 9.898, 20.4], [2.39, 4.309, 14.624], [6.67, 7.662, 19.29], [10.38, 0.918, 20.065], [9.106, 4.02, 11.937], [6.21, 4.438, 23.969], [2.481, 9.709, 18.786], [8.807, 9.694, 22.881], [2.439, 7.941, 22.586], [4.933, 4.248, 20.244], [1.009, 2.74, 19.822], [9.105, 6.21, 20.691], [7.873, 2.825, 18.902], [1.346, 7.955, 18.73], [3.944, 7.934, 18.602], [6.118, 10.188, 17.759], [1.04, 9.801, 20.429], [2.371, 2.735, 18.005], [7.872, 6.79, 11.332], [7.152, 3.42, 16.905], [8.483, 7.637, 15.75], [4.101, 5.571, 13.576], [2.409, 6.952, 12.774], [8.254, 7.372, 14.058], [2.839, 8.478, 13.503], [1.098, 3.102, 14.669], [0.652, 3.052, 16.583], [7.462, 0.052, 13.594], [10.258, 6.872, 15.873], [3.556, 0.967, 18.789], [9.106, 8.046, 18.71], [9.396, 4.534, 18.629], [0.678, 10.378, 16.005], [5.43, 5.013, 15.256], [3.684, 9.622, 20.673], [1.942, 1.553, 15.084], [6.355, 2.264, 14.511], [5.768, 3.374, 15.829]]}, "notes_on_the_results": {"known_limit": "Where our DFT code holds a lanthanide's 4f shell in the core, it uses pslibrary's PAW files with an added f projector. That projector was set by agreement with VASP, so a repeat in VASP isn't wholly independent. "}, "run_times": ["melt and quench of 2 cells with the learned potential PET-MAD, 64 runs (170 atoms): 2,822 to 5,839 s each on 4 vCPUs (AMD EPYC, Intel Xeon).", "r²SCAN relaxation in our DFT code, 128 runs (170 atoms): 163 to 1,241 s each on 16 vCPUs (AMD EPYC, Intel Xeon).", "HSE06 single point in our DFT code, 3 runs (170 atoms): 606 to 1,069 s each on 16 vCPUs (AMD EPYC, Intel Xeon)."]}